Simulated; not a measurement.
{"formula": "SrMg2IrGa", "space_group": "P4/mmm", "property": "orbital make-up of the electronic states", "method": {"name": "r²SCAN, with Löwdin's projections of the states", "program": "our DFT code", "known_error": "In our tests on 61 crystals, our DFT code and VASP agreed within 0.05 eV on a centre and 1 point on a share nine times in ten, but another choice of orbitals often changes a share by 10 to 60% of itself, and typically moves a centre by 0.1 eV, or by 0.3 for an early metal's d and 0.7 for a metal's p."}, "notes": ["Our DFT code projects the states on free atoms' orbitals, made orthogonal by Löwdin's method, and our own script averages over energy, so counts and shares are approximate.", "A shell's centre is the mean energy of the middle 80% of its filled states, over all its element's atoms, and its marks are the means around their 10% and 90% points. Its count includes its share of the bonds, so a formally empty shell has one too.", "Energies are from the Fermi level, and states are counted down to −12 eV, or −17 for Ga 4s and Ga 4p. A shell may have gaps between its marks, so its centre is a mean and needn't be a level. Weight in a distant band can pull a mark far out, and the centre too.", "Densities of states are of both spins, and are converged to about 5%, except beside narrow peaks and in dips. Those at the Fermi level are averaged over about 0.1 eV, so beside a steep edge they take in its tail.", "The rest of the states lies in shells that aren't named, such as most elements' outer s, or in no orbital, as between the atoms. Most metals' empty p shells aren't projected on, so their neighbours' counts and shares take in part of that weight.", "The empty d shell of Sr is projected on for the shares, and not for the counts.", "The d shell of Sr is wide enough to take in part of the neighbours' states, so its weight at the Fermi level can be too high.", "These states are calculated without spin–orbit coupling, which would split Ir 5d."], "caution": "The crystal's structure or ground state is in some doubt; see the notes after the results.", "structure": {"cell": {"a": 5.018, "c": 4.819}, "sites": [["Sr", "1a", 0, 0, 0], ["Mg", "2e", 0, 0.5, 0.5], ["Ir", "1d", 0.5, 0.5, 0.5], ["Ga", "1c", 0.5, 0.5, 0]], "relaxed_in": "r²SCAN", "starting_structure": "a calculated one from the Alexandria database"}, "values": {"filled_shells": {"Ir 5d": {"electrons_per_atom": 8.5, "centre_eV": -2.94, "lower_mark_eV": -3.9, "upper_mark_eV": -2.1}, "Ga 4s": {"electrons_per_atom": 1.5, "centre_eV": -6.48, "lower_mark_eV": -7.9, "upper_mark_eV": -3.3}, "Ga 4p": {"electrons_per_atom": 2.9, "centre_eV": -2.55, "lower_mark_eV": -4.6, "upper_mark_eV": -0.6}}, "states_at_the_fermi_level_per_eV_per_atom": 0.31, "mean_states_per_eV_per_atom_in_ranges_from_the_fermi_level": {"−1.5 to 0 eV": 0.32, "−0.3 to 0 eV": 0.3, "0 to 0.3 eV": 0.34, "0 to 1.5 eV": 0.42}, "shares_at_the_fermi_level_percent": {"Sr 4d": 43, "Ir 5d": 18, "Ga 4p": 17, "the rest": 21}, "states_at_the_fermi_level_per_eV_per_atom_of_its_element": {"Sr 4d": 0.67, "Ir 5d": 0.28, "Ga 4s": 0.005, "Ga 4p": 0.26}}, "ground_state": {"method": "r²SCAN", "program": "our DFT code", "energy_above_hull_meV_per_atom": 35, "magnetic_order": "ferromagnetic", "kind_of_order_is_decided_in_this_method": false}, "notes_on_the_results": {"notes": ["Within 1.5 eV of the Fermi level the density of states, per eV and atom and averaged over about 0.1 eV, is highest (0.66) at +0.50 eV. It stays above half of that from +0.08 to +0.93 eV. Within 1.5 eV of the Fermi level it is lowest (0.24) at −0.45 eV.", "The remaining notes are on the crystal's structure and ground state.", "The magnetic order is undecided, since no order with opposed spins was tried. DFT often gives a metal weak moments that the real one lacks, so this one's may not be real."]}, "run_times": {"this_property": ["Our DFT code, r²SCAN single point with density of states, 2 runs (5 atoms, 392 k-points, 2,366-point k-mesh for the density of states, spin-polarised): 17 to 19 s each on 16 vCPUs (AMD EPYC).", "Of these, the runs added for the analysis of the shells (methods run: r²SCAN) used 5.1 vCPU-minutes.", "Of these, the runs added for the analysis of the Fermi level (methods run: r²SCAN) used 4.5 vCPU-minutes.", "A calculation may also rest on runs that weren't added for it."]}}